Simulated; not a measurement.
{"formula": "Cs2TlYBr6", "space_group": "P2_1/c", "property": "relaxed structure and formation energy", "method": {"name": "r²SCAN+rVV10", "program": "our DFT code"}, "notes": ["A learned potential took the relaxation's first steps, and DFT finished it. No distortion of lower symmetry was looked for, except any that an order of spins or orbitals brings, so the crystal may be unstable against one.", "The values with spin–orbit coupling rest on a further run, with no atom moved. All the others leave it out. In our tests on six compounds, our DFT code and VASP differed by 0.01 eV per atom on average in the coupling's effect on the formation energy.", "The hull is built from a list of measured and predicted phases of these elements, in the same method. Most of those were relaxed by a learned potential and then loosely by DFT, which in a few left the potential's cell as it was.", "In our tests the cohesive energies of 22 transition metals missed by 0.4 eV per atom on average, and a compound carries its elements' errors in proportion.", "Without spin–orbit coupling, which lowers free atoms of Tl, Pb, Bi and Po, the cohesive energy is too high.", "A label such as Br1 counts that element's sites, in the structure's order.", "The formation energy is relative to bcc Cs, hcp Tl, hcp Y (ferromagnetic in r²SCAN+rVV10, unlike the real metal; the moments lower that metal by about 40 meV per Y atom) and solid Br₂.", "The gap of a halide in r²SCAN+rVV10 is typically 25 to 35% too narrow, by our tests.", "With spin–orbit coupling a gap in r²SCAN+rVV10 is usually too narrow, so it needn't be nearer the real one than the gap without."], "values": {"formation_energy_eV_per_atom": -1.907, "energy_above_hull_meV_per_atom": 22, "cohesive_energy_eV_per_atom": 3.62, "band_gap_eV": 4.0, "gap_is_direct": false, "least_direct_gap_eV": 4.08, "density_g_per_cm3": 4.4, "volume_Å3_per_atom": 39.19, "magnetic_order": "none", "formation_energy_with_spin_orbit_eV_per_atom": -1.887, "band_gap_with_spin_orbit_eV": 3.69, "least_direct_gap_with_spin_orbit_eV": 3.77, "dimensions_of_bonding": 3, "is_polar": false, "nearest_neighbours_Å": {"Y–Br": 2.79, "Tl–Br": 3.2, "Cs–Br": 3.58}, "neighbours": {"Cs": "9 Br at 3.58 to 4.32 Å [1 more Br at 5.12 Å]", "Tl": "6 Br (2 at 3.20, 2 at 3.21 and 2 at 3.25 Å) [TlBr₆ octahedron, angles 84 to 96°]", "Y": "6 Br at 2.79 Å [YBr₆ octahedron]", "Br1": "1 Y at 2.79 Å, 1 Tl at 3.25 Å and 3 Cs (1 at 3.58, 1 at 3.88 and 1 at 3.89 Å)", "Br2": "1 Y at 2.79 Å, 1 Tl at 3.21 Å and 3 Cs (1 at 3.67, 1 at 3.89 and 1 at 3.90 Å)", "Br3": "1 Y at 2.79 Å, 1 Tl at 3.20 Å and 3 Cs (1 at 3.62, 1 at 3.65 and 1 at 4.32 Å)"}, "lowest_mixture_of_other_formulas": [{"formula": "Cs3YBr6", "space_group": "P4_2/m", "share_of_atoms": 0.667, "formation_energy_eV_per_atom": -2.163, "structure_is_by_analogy": true}, {"formula": "Tl2YBr5", "space_group": "Pnma", "share_of_atoms": 0.267, "formation_energy_eV_per_atom": -1.586, "structure_is_by_analogy": true}, {"formula": "TlBr", "space_group": "Pm-3m", "share_of_atoms": 0.067, "formation_energy_eV_per_atom": -0.954, "structure_is_from": "the Materials Project"}], "energy_above_that_mixture_meV_per_atom": 22}, "structure": {"cell": {"a": 7.804, "b": 8.564, "c": 13.978, "beta": 122.96}, "sites": [["Cs", "4e", 0.2208, 0.0769, 0.7533], ["Tl", "2a", 0, 0, 0], ["Y", "2d", 0.5, 0, 0.5], ["Br", "4e", 0.1647, 0.17, 0.4648], ["Br", "4e", 0.2945, 0.7174, 0.4635], ["Br", "4e", 0.3426, 0.0121, 0.2672]], "relaxed_in": "r²SCAN+rVV10", "before_relaxation": {"source": "a calculated one from the Alexandria database", "space_group": "P2_1/c", "cell": {"a": 8.263, "b": 8.622, "c": 14.458, "beta": 124.68}, "sites": [["Cs", "4e", 0.2308, 0.0631, 0.7503], ["Tl", "2a", 0, 0, 0], ["Y", "2d", 0.5, 0, 0.5], ["Br", "4e", 0.1824, 0.1825, 0.4597], ["Br", "4e", 0.2771, 0.7273, 0.4562], ["Br", "4e", 0.3536, 0.02, 0.2706]]}}, "notes_on_the_results": {"notes": ["Through its 6 Br, Tl shares corners with 6 Y. Through its 6 Br, Y shares corners with 6 Tl. That count leaves out Cs.", "Another structure of this formula, one from the Materials Project in space group Fm-3m, lies 25 meV per atom above the crystal.", "No moments survive from a start with parallel spins.", "The band gap is indirect, from the zone-boundary point k = (0, 0.5, 0.5) to the zone-boundary point k = (0.5, 0, 0). The least direct gap lies at the zone-boundary point k = (0.5, 0, 0). Here k is in the reciprocal axes of the conventional cell."], "on_the_method": {"known_error": "On compounds with a large volume per atom in our tests, it missed measured formation enthalpies by 0.06 eV per atom and volumes by 1.7% on average. Its competing phases and elements may have used any of our builds. Put on one zero, their energies agreed within 0.13 meV per atom in nine of ten, but about one magnetic run in fifty ended in another state."}}, "run_times": {"relaxation_and_ground_state": ["The learned potential PET-MAD, first guess at the structure, which DFT may not use (20 atoms): 14 s on 4 vCPUs (Intel Xeon).", "Our DFT code, r²SCAN+rVV10 single point (20 atoms, 12 k-points, spin-polarised): 15 s on 16 vCPUs (Intel Xeon).", "Our DFT code, r²SCAN+rVV10 single point (20 atoms, 8 k-points): 8 s on 4 vCPUs (AMD EPYC).", "Our DFT code, r²SCAN+rVV10 relaxation, 2 runs (20 atoms): 10 s (60 k-points, 2 steps) and 11 s (12 k-points, 6 steps) on 16 vCPUs (AMD EPYC).", "Our DFT code, r²SCAN+rVV10 single point with band energies, 2 runs (20 atoms, 12 k-points): 13 s (bands at 57 k-points) and 21 s (bands at 31 k-points) on 16 vCPUs.", "Our DFT code, r²SCAN+rVV10+SOC single point with band energies, 2 runs (20 atoms, 8 k-points): 34 s (bands at 10 k-points) and 44 s (with a search for the band edges over many further k-points) on 16 vCPUs (Intel Xeon).", "Together these used 41 vCPU-minutes."]}}